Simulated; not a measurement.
{"formula": "ZrTiBi4", "space_group": "I422", "property": "Bader charges", "method": {"name": "r²SCAN+rVV10, with Bader's analysis of the density", "program": "our DFT code", "known_error": "In our tests on over 100 crystals, our DFT code's and VASP's mean charges of an element differed by 0.01 e in the median, and by about 0.3 e at most, in perchlorates, where our DFT code's match a calculation with all the electrons."}, "notes": ["A Bader charge is not an oxidation state: in a salt it's usually smaller, and in an alloy it also counts how the atoms share the space.", "Our own script averages the atoms' charges, and gives any maximum of the density on a bond between two like atoms of a non-metal or metalloid to those atoms.", "Electrons between the atoms, as in an electride, count as an atom's unless the density has a maximum there.", "The values leave out spin–orbit coupling."], "structure": {"cell": {"a": 7.056, "c": 6.063}, "sites": [["Zr", "2a", 0, 0, 0], ["Ti", "2b", 0, 0, 0.5], ["Bi", "8j", 0.346, 0.846, 0.25]], "relaxed_in": "r²SCAN+rVV10", "starting_structure": "a calculated one from the Open Quantum Materials Database"}, "values": {"mean_charges_e": {"Zr": 1.14, "Ti": 1.03, "Bi": -0.54}, "mean_basin_volumes_Å3": {"Zr": 16.5, "Ti": 13.5, "Bi": 30.2}}, "ground_state": {"method": "r²SCAN+rVV10", "program": "our DFT code", "energy_above_hull_meV_per_atom": 17, "magnetic_order": "none"}, "notes_on_the_results": {"notes": ["The remaining notes are on the crystal's structure and ground state.", "Spin–orbit coupling takes the ground state's density of states at the Fermi level from 0.32 to 0.49 per eV per atom."]}, "run_times": {"this_property": ["Our DFT code, r²SCAN+rVV10 single point with Bader charges (6 atoms, 576 k-points): 28 s on 4 vCPUs (AMD EPYC)."]}}